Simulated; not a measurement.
{"step": "Ge–H → bare Ge + H in a nearby bond", "site": "a dangling bond on Ge, backed by two Ge and one O", "place": "0.9 Å into the Ge from interface 1, the upper (001) face of Ge under Al₂O₃", "stack": "Al₂O₃ on Ge(001)", "series": ["H that leaves one passivated site, to end in a nearby bond (at H102, a dangling bond on Ge, backed by two Ge and one O) in a stack of Al₂O₃ on Ge(001), by the charge", "the step X–H → bare X + H in a nearby bond (X is the site's own atom), at the dangling bonds in a stack of Al₂O₃ on Ge(001)"], "model": "The clean cell has 242 atoms and is 11.4 × 11.4 Å in the plane. It repeats 17 Å of Ge and 13 Å of amorphous Al₂O₃, with no vacuum. The cell is a periodic stack of 17 Å of Ge(001), at its own r²SCAN lattice in the plane, and 13 Å of amorphous Al₂O₃, of about 3.1 g/cm³. The channel's two faces have 25 Ge–O and 4 Ge–H bonds, and 2 Ge–Ge between their own atoms. The film has just enough oxygen to close every shell. The learned potentials NEP89 and PET-MAD melted the film and cooled it over about 140 ps, with restraints that kept the faces' chosen bonds, the layers and a small dipole, and kept it from crystallising. It was chosen from several such quenches for a clean gap and a weak field in the channel, in r²SCAN. r²SCAN made and undid 12 defects in it, to let it settle, and relaxed its atoms and its period. A real interface has many local structures, and this is only one model. ", "method": "Plane-wave PAW DFT in our DFT code, with waves that fade out about a cutoff of 510 eV and end at 561, the one k-point (¼, ¼, ¼) and 0.01 eV of Gaussian smearing. A model of springs sketched routes for this step, with its possible partners and the sides from which they meet. A learned potential followed those, and proposed 4 routes. The meta-GGA r²SCAN took a single point at each one's top, and relaxed the ends of each, with all atoms free in a fixed lattice. It ran a climbing-image nudged elastic band of five inner images on 3 of them, and the one with about the lowest top is given, with a preference for the named bonds and for low ends. The screened hybrid HSE06 then relaxed that route's ends and band again. The values in the double range-separated hybrid HISS are single points on HSE06's structures. The values in the GGA RPBE are single points on r²SCAN's structures. The periodic images of each stage's fitted dipole are removed by this study's own model of layered dielectrics. Every functional's start, top and end were solved with a search for lower electronic states. This is one step at one site of one model, and another mechanism can be lower. The energies have no vibrations, tunnelling or temperature.", "known_errors": "Against 10 measured activation energies of H₂'s reaction with dangling bonds and of the H's loss, with zero-point terms, HSE06 was 0.35 eV off on average (16% of their size). That missed our marks, but beat predicting no change between like cases. The others' mean misses were: HISS 0.36 eV (17%), r²SCAN 0.39 eV (18%). At the Si and Ge of a channel, its barriers counted from H₂ in the gas were on average 0.33 eV too low (21%), and its energies to free an H atom 0.48 eV too high (18%). Some of the measured barriers count from H₂ dissolved in the oxide, which could move that first error by 0.1 eV (6%) either way. Those are all in Si, SiGe, SiC or SiO₂, and no other material's, passivant's or step's energy was checked. In 162 cases drawn at random, a wider search from another seed found a top over 0.1 eV lower in r²SCAN for 11, by up to 1.05 eV (65% of its barrier). In 124 cases, VASP's r²SCAN barrier on the same structures differed by 0.01 eV on average (0.9%).", "notes": ["In HSE06 and r²SCAN H243 ends on Ge88 alone, and not midway in a bond."], "conventions": "The reaction energy is the end's less the start's. Each is this route's own local minimum, with the reactants or the products side by side, and their lowest form can lie well under it. Atoms keep their numbers in the clean stack, but for added ones and the site's own H, which follow those, and z runs across the layers. Each near atom is given in one periodic image, so a bond may cross the cell's edge. An IAO charge is an atom's charge in our DFT code's intrinsic atomic orbitals.", "bonds_in_HSE06": {"broken": ["Ge88–Ge96", "Ge91–H243", "Al160–O234"], "formed": ["Ge88–H243", "Ge96–O234"]}, "barrier_eV": {"HSE06": 2.09, "HISS": 2.32, "r²SCAN": 1.99, "RPBE": 1.77}, "reverse_barrier_eV": {"HSE06": 1.52, "HISS": 1.72, "r²SCAN": 1.43, "RPBE": 1.14}, "reaction_energy_eV": {"HSE06": 0.57, "HISS": 0.61, "r²SCAN": 0.56, "RPBE": 0.63}, "agreement_of_the_functionals": {"spread_of_the_barrier": "0.55 eV, or 26% of HSE06's barrier", "all_give_the_reaction_energy_one_sign": true}, "paths": {"HSE06": {"distance_along_it_angstrom": [0.0, 1.23, 2.36, 3.59, 4.35, 5.24, 6.07], "uncorrected_energy_eV": [0.0, 1.49, 1.5, 2.09, 1.44, 0.96, 0.6], "lengths_angstrom": {"Ge88–Ge96": [2.47, 2.5, 2.46, 2.65, 3.11, 3.61, 3.84], "Ge88–H243": [3.25, 2.17, 1.61, 1.58, 1.67, 1.56, 1.54], "Ge91–H243": [1.54, 1.53, 1.71, 2.18, 2.82, 3.13, 3.24], "Ge96–O234": [3.06, 3.11, 2.99, 2.99, 2.84, 2.09, 1.86], "Ge96–H243": [4.3, 3.14, 3.15, 2.21, 1.74, 2.14, 2.39], "Al160–O234": [2.04, 2.04, 2.04, 2.05, 2.09, 2.39, 2.81]}}, "r²SCAN": {"distance_along_it_angstrom": [0.0, 1.27, 2.35, 3.58, 4.52, 5.35, 6.12], "uncorrected_energy_eV": [0.0, 1.53, 1.42, 1.99, 1.29, 0.87, 0.59], "lengths_angstrom": {"Ge88–Ge96": [2.47, 2.5, 2.45, 2.65, 3.19, 3.63, 3.83], "Ge88–H243": [3.25, 2.13, 1.61, 1.57, 1.67, 1.55, 1.53], "Ge91–H243": [1.54, 1.54, 1.71, 2.18, 2.95, 3.16, 3.23], "Ge96–O234": [3.06, 3.11, 3.0, 2.99, 2.77, 2.05, 1.87], "Ge96–H243": [4.31, 3.14, 3.15, 2.22, 1.72, 2.15, 2.39], "Al160–O234": [2.05, 2.04, 2.04, 2.06, 2.1, 2.43, 2.83]}}}, "hydrogen's_vibrations_in_r²SCAN": {"moving_atoms_with_all_others_held": ["H243"], "harmonic_modes_per_cm": {"start": [608, 727, 2065], "top": ["528i", 532, 1837], "end": [499, 628, 2065]}, "zero_point_energy_to_add_eV": {"barrier": {"H": -0.064, "D": -0.045}, "reverse_barrier": {"H": -0.051, "D": -0.036}, "reaction_energy": {"H": -0.013, "D": -0.009}}}, "rates": {"about": "Estimates as (kT/h) exp(−barrier/kT), with any zero-point term above, and with no entropy or tunnelling. They are for atoms that already lie as at that end, so the supply of a reactant isn't in them. A barrier under 0.15 eV has none, nor has a path with no top between its ends, or an end that is held or that lies over a dip. The isotope ratio is from the harmonic partition functions of the modes above. An error of 0.1 eV is a factor of 18 at 125 °C, and of 6 at 400 °C.", "forward at 125 °C": {"log10_per_second": {"HSE06": -12.7, "HISS": -15.6, "r²SCAN": -11.5, "RPBE": -8.7}, "spread_in_decades": 6.9, "rate_over_that_with_D_for_every_moving_H": 1.9}, "forward at 400 °C": {"log10_per_second": {"HSE06": -2.0, "HISS": -3.7, "r²SCAN": -1.3, "RPBE": 0.4}, "spread_in_decades": 4.1, "rate_over_that_with_D_for_every_moving_H": 1.6}, "reverse at 125 °C": {"log10_per_second": {"HSE06": -5.7, "HISS": -8.2, "r²SCAN": -4.5, "RPBE": -0.9}, "spread_in_decades": 7.3, "rate_over_that_with_D_for_every_moving_H": 1.7}, "reverse at 400 °C": {"log10_per_second": {"HSE06": 2.1, "HISS": 0.7, "r²SCAN": 2.8, "RPBE": 5.0}, "spread_in_decades": 4.3, "rate_over_that_with_D_for_every_moving_H": 1.6}}, "electrons_in_HSE06": {"gap of Ge, eV": 0.67, "start": {"iao_charges": {"H243": -0.04, "Ge91": 0.47, "Ge88": -0.09, "Ge96": 0.94}}, "top": {"iao_charges": {"H243": 0.06, "Ge91": 0.29, "Ge88": -0.08, "Ge96": 0.98}, "localised orbitals over the valence edge of Ge": [{"eV": -0.67, "spin": "both", "filling": 1.0, "largest_shares": {"Ge91": 0.15, "Ge88": 0.09, "Ge81": 0.04, "Ge87": 0.04}}, {"eV": 1.15, "spin": "both", "filling": 0.0, "largest_shares": {"Ge91": 0.07, "H243": 0.07, "Ge96": 0.05, "Ge87": 0.04}}]}, "end": {"iao_charges": {"H243": -0.08, "Ge91": 0.19, "Ge88": 0.06, "Ge96": 1.17}, "localised orbitals over the valence edge of Ge": [{"eV": -0.47, "spin": "both", "filling": 1.0, "largest_shares": {"Ge91": 0.24, "Ge88": 0.07, "Ge81": 0.06, "Ge75": 0.04}}]}}, "ends_in_HSE06": {"start": [{"atom": "H243", "bonds_angstrom": {"Ge91": 1.54}}, {"atom": "Ge91", "bonds_angstrom": {"H243": 1.54, "O99": 1.877, "Ge81": 2.414, "Ge88": 2.414}, "bond_angles_degrees": [98.2, 105.3, 108.4, 109.6, 111.0, 121.7]}, {"atom": "Ge88", "bonds_angstrom": {"Ge91": 2.414, "Ge75": 2.442, "Ge80": 2.459, "Ge96": 2.47}, "bond_angles_degrees": [103.0, 104.7, 104.9, 112.4, 113.3, 118.5]}, {"atom": "Ge96", "bonds_angstrom": {"O107": 1.719, "O98": 1.836, "Ge87": 2.404, "Ge88": 2.47}, "bond_angles_degrees": [102.3, 106.8, 107.7, 109.0, 111.6, 119.4]}], "end": [{"atom": "H243", "bonds_angstrom": {"Ge88": 1.536}}, {"atom": "Ge91", "bonds_angstrom": {"O99": 2.012, "Ge88": 2.431, "Ge81": 2.448}, "bond_angles_degrees": [97.9, 98.4, 104.2]}, {"atom": "Ge88", "bonds_angstrom": {"H243": 1.536, "Ge75": 2.411, "Ge91": 2.431, "Ge80": 2.437}, "bond_angles_degrees": [100.8, 106.4, 107.4, 108.9, 114.8, 117.8]}, {"atom": "Ge96", "bonds_angstrom": {"O107": 1.722, "O98": 1.822, "O234": 1.861, "Ge87": 2.374}, "bond_angles_degrees": [84.3, 98.5, 111.4, 113.1, 118.5, 125.0]}]}, "near_atoms_in_HSE06_angstrom": {"start": {"H243": [0.85, -2.07, 0.86], "Ge88": [-0.01, 0.03, -1.47], "Ge91": [1.57, -1.39, -0.32], "Ge96": [-1.65, 1.29, -0.12], "O107": [-1.1, 2.21, 1.23], "O99": [2.66, -0.22, 0.67], "O98": [-2.74, -0.04, 0.51], "Al133": [2.15, -0.54, 2.43], "O182": [0.55, -1.09, 3.17], "Ge80": [-1.37, -1.5, -2.83], "Ge75": [1.43, 1.49, -2.8], "O130": [-2.05, 0.28, 3.23], "Al160": [-1.84, 2.08, 2.84], "Ge92": [3.94, 1.07, 0.0], "Ge95": [-3.94, -1.22, -0.16], "Al156": [-3.59, 0.06, 2.39], "Ge81": [2.96, -2.97, -1.51], "Ge87": [-2.84, 2.81, -1.56], "O198": [2.84, -2.2, 2.65], "O234": [-3.72, 1.87, 2.05], "Al161": [1.0, -2.71, 3.87], "O223": [1.21, -4.23, 2.82], "Al237": [3.0, -4.14, 2.42], "Ge93": [-3.74, 4.57, -0.18], "H104": [-4.25, 4.22, 1.2], "Al169": [-5.41, 1.89, 2.54]}, "top, those over 0.1 Å from the start": {"H243": [0.0, 0.0, 0.0], "Ge88": [0.03, 0.0, -1.58], "Ge91": [1.41, -1.66, 0.03], "Ge96": [-1.74, 1.35, -0.15]}, "end, those over 0.1 Å from the start": {"H243": [-0.67, 0.92, -0.72], "Ge88": [0.16, -0.07, -1.56], "Ge91": [1.33, -1.54, -0.01], "Ge96": [-2.63, 1.74, 0.37], "O107": [-1.4, 2.44, 1.35], "O130": [-2.1, 0.4, 3.26], "Al160": [-1.6, 2.13, 3.04], "Ge81": [2.8, -2.86, -1.45], "Ge87": [-3.01, 2.92, -1.65], "O234": [-4.0, 1.68, 1.64], "Ge93": [-3.84, 4.73, -0.27], "H104": [-4.28, 4.23, 1.1], "Al169": [-5.56, 1.86, 2.48]}}, "other_routes_in_r²SCAN": ["Its top lies 0.09 eV over the given one's.", "Its top lies 0.16 eV over the given one's."], "run_times": ["r²SCAN relaxation in our DFT code (242 atoms): 102 s on 16 vCPUs (AMD EPYC).", "r²SCAN single point with a search for lower states in our DFT code (242 atoms): 150 s on 16 vCPUs (AMD EPYC).", "sketches of the reaction's routes from a model of springs: 3 s on 2 vCPUs (AMD EPYC).", "searches for saddles and their ends with a learned potential, and not DFT (242 atoms): 60 s on one shared H100.", "r²SCAN single point in our DFT code, 4 runs (242 atoms): 75 to 225 s each on 16 vCPUs (AMD EPYC, Intel Xeon).", "r²SCAN relaxation of a reaction's end in our DFT code, 8 runs (242 atoms): 126 to 584 s each on 16 vCPUs (AMD EPYC, Intel Xeon).", "r²SCAN elastic band in our DFT code, 3 runs (242 atoms): 381 to 710 s each on 32 vCPUs (AMD EPYC).", "r²SCAN single point with a search for lower states in our DFT code, 3 runs (242 atoms): 13 s each on one H100.", "HSE06 relaxation in our DFT code (242 atoms): 231 s on 32 vCPUs (AMD EPYC).", "HSE06 single point with a search for lower states in our DFT code, 4 runs (242 atoms): 45 to 56 s each on one H100.", "HSE06 relaxation of a reaction's end in our DFT code, 2 runs (242 atoms): 167 to 181 s each on 32 vCPUs (AMD EPYC).", "HSE06 elastic band in our DFT code (242 atoms): 9,022 s on 32 vCPUs (Intel Xeon).", "HISS single point with a search for lower states in our DFT code, 3 runs (242 atoms): 60 to 78 s each on one H100.", "HISS single point with a search for lower states in our DFT code (242 atoms): 83 s on one H200.", "RPBE single point with a search for lower states in our DFT code, 3 runs (242 atoms): 12 s each on one H100.", "RPBE single point with a search for lower states in our DFT code (242 atoms): 232 s on 16 vCPUs (Intel Xeon).", "r²SCAN displacements of hydrogen in our DFT code, 3 runs (242 atoms): 408 to 1,386 s each on 16 vCPUs (Intel Xeon)."]}